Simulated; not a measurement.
{"formula": "Li4MnI6F", "space_group": "F-43m", "property": "magnetic ordering temperature, exchange couplings and magnons", "method": {"name": "r²SCAN linear response, with a classical Monte Carlo", "program": "The DFT code and UppASD 6.0.2"}, "notes": ["The spins are turned slightly, with all the electrons free to relax, and the energy is mapped on E = −Σ J e·e over pairs of unit vectors, so a positive J favours parallel spins.", "The response leaves out the U with which the crystal was relaxed.", "The Curie–Weiss temperature is much rougher than an ordering temperature, and can have the wrong sign where couplings compete.", "A coupling's neighbours are the number of such pairs that an atom of its first site has, on average.", "The values leave out spin–orbit coupling.", "The remaining notes are on the crystal's structure and ground state.", "r²SCAN+U+rVV10 can choose the wrong magnetic order, or give one to a crystal that really has none."], "caution": "Some of these results are doubtful; see the notes after them.", "structure": {"cell": {"a": 11.527}, "sites": [["Li", "16e", 0.3454, 0.3454, 0.3454], ["Mn", "4a", 0, 0, 0], ["I", "24f", 0.2443, 0, 0], ["F", "4c", 0.25, 0.25, 0.25]], "relaxed_in": "r²SCAN+U+rVV10 (U = 1.7 eV on Mn)", "starting_structure": "a calculated one, made by putting other elements into a structure from the Materials Project or the Crystallography Open Database and relaxing it with the learned potential PET-OMat"}, "values": {"curie_temperature_K": 224, "mean_field_temperature_K": 278, "curie_weiss_temperature_K": 278, "model_keeps_the_order": true, "magnon_bandwidth_meV": 48, "spin_wave_stiffness_meV_Å2": 417, "exchange_stiffness_pJ_per_m": 1.7, "mean_spins_with_what_they_induce_μB": {"Mn": 4.0}, "chief_couplings": [{"pair": "Mn–Mn", "distance_Å": 8.15, "neighbours": 12, "J_meV": 5.91}, {"pair": "Mn–Mn", "distance_Å": 11.53, "neighbours": 6, "J_meV": -0.07}, {"pair": "Mn–Mn", "distance_Å": 16.3, "neighbours": 12, "J_meV": 0.11}]}, "ground_state": {"method": "r²SCAN+U+rVV10", "program": "dft", "energy_above_hull_meV_per_atom": 132, "magnetic_order": "ferromagnetic"}, "notes_on_the_results": {"notes": ["An oxide or a halide without a gap is often a false metal, whose couplings can be far from the real crystal's.", "In this calculation it is a metal.", "All of one atom's couplings add up to: Mn +71.9 meV. The model fades them out between 12 and 24 Å, and each sum is of the faded ones, though the chief couplings are given whole.", "In the model this order is stable against every small turn, so no spiral, canting or other order lies lower.", "The magnons are from linear spin-wave theory without anisotropy. The higher magnons would be broadened by the electrons' spin flips.", "The response is on a k-mesh of 216 points, with a smearing of 0.1 eV.", "A metal's distant couplings converge slowly. In our test on 142 metals of up to 16 atoms, by the force theorem, a k-mesh 1.5 times as fine, with the couplings faded out by 36 Å, changed the mean-field temperature by a median 1%. It changed those stiffnesses and magnon speeds that we would give as values by a median 3%, and one in ten by over 14%, and it reversed the order's stability against small turns in 9 of the metals.", "The remaining notes are on the crystal's structure and ground state.", "The Mn ions lie on a symmetry axis and, by a rough count from the net moment, may have their d level partly filled. Uniform strains that split it led to no clearly lower state, but no run started from a Jahn–Teller distortion that alternates from ion to ion. So r²SCAN+U+rVV10 could have missed a gap that needs such a distortion, or an order of the orbitals or charges.", "The ground state's Fermi level lies about 0.2 eV below a gap of about 2.8 eV, with 1 hole between them for every 12 atoms.", "The crystal comes out as a metal with its U, which suits insulators: a U favours moments, and an order of charges or orbitals that would open a gap can be missed."]}, "run_times": {"this_property": ["r²SCAN single point (12 atoms, 4×4×4 k-mesh, spin-polarised, light settings): 50 s on 4 vCPUs (Intel Xeon).", "r²SCAN single point with exchange couplings (12 atoms, 6×6×6 k-mesh, spin-polarised): 4.3 min on 8 vCPUs (Intel Xeon).", "UppASD, classical Heisenberg Monte Carlo temperature scan with the model's ground state and spin waves (1 spin and 70 couplings per cell, supercells of some thousands of spins): 2.5 min on 2 vCPUs (AMD EPYC).", "Together these used 43 vCPU-minutes."]}}